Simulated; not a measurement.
{"title": "Next cycle's ligand exchange, on α-cristobalite SiO₂(101) with 4.9 single silanols per nm²: first ZrCl₄ binds at O–H and loses Cl as HCl; then H₂O replaces the grafted group's Cl with OH, releasing HCl (three times); and in this step ZnEt₂ binds at the grafted group's O–H and loses Et as C₂H₆", "sort": "next cycle's ligand exchange", "process": "Steps of this sort occur in a precursor's half-cycle of atomic layer deposition. These molecules and this surface are one of many combinations that were calculated for comparison, and need not be a working process.", "equation": "Zr–O–H* + ZnEt₂ → Zr–O–ZnEt* + C₂H₆", "notation": "A star marks what is bound to the surface. The atoms before a grafted atom count the surface's hydrogens that its ligands have taken, and it may be bonded to more. Et is ethyl.", "surface": "α-cristobalite SiO₂(101) with 4.9 single silanols per nm², carrying the product of O–H* + ZrCl₄ → O–ZrCl₃* + HCl, and then of O–ZrCl₃* + H₂O → O–ZrCl₂(OH)* + HCl, and then of O–ZrCl₂(OH)* + H₂O → O–ZrCl(OH)₂* + HCl, and then of O–ZrCl(OH)₂* + H₂O → O–Zr(OH)₃* + HCl. Its Zr atom is bonded to one O and one OH of the face's own", "molecules": ["ZrCl₄, zirconium tetrachloride", "H₂O, water", "ZnEt₂, diethylzinc (DEZ)", "C₂H₆, ethane"], "series": [{"series": "on α-cristobalite SiO₂(101) with 4.9 single silanols per nm², at a grafted M–OH: ZnEt₂ binds at O–H and loses Et as C₂H₆", "what_changes": "the hydroxide or amide that is grafted beneath", "here": "Zr(OH)₃"}], "method": {"slab": "The slab was cut from the bulk crystal, with two sheets of tetrahedra. Its lowest layers are held at the bulk's places, and their cut bonds are capped with H. Its top was annealed with the learned potential PET-MAD-S 1.6, and r²SCAN+rVV10 then chose among several forms. The cell has r²SCAN+rVV10's own lattice constants. For this record DFT relaxed all but the 40 held atoms of the slab's 118 (ZrSi₃₂H₁₈O₆₇), in a periodic cell of 12.86 by 12.86 Å at 99° (1.63 nm²) that is 27.5 Å high. Any DFT that went into making the slab beforehand, as for its lattice constants, was done in our DFT code, another plane-wave PAW code.", "dft": "Plane-wave PAW DFT in VASP 6.6.1, with a cutoff of 500 eV, the Γ point alone, Gaussian smearing of 0.01 eV and a dipole correction. Each gas is one molecule in a box, at the same cutoff. The PAW datasets are VASP's C_GW_new, H_GW, O_GW_new, Si, Zn_GW and Zr_sv_GW, whose projectors are applied in real space on slabs. Structures were converged on r²SCAN+rVV10's own forces, to 0.03 eV/Å unless a doubt says otherwise, by our optimiser, in which a learned potential only chooses the next point. Each energy is then a single point from a fresh start, with its total moment held at a whole number. Where a closed shell on a slab had orbitals that polarise easily, or a narrow gap, a start with opposed moments was tried too, and a triplet if that won, if the gap was narrow or, in r²SCAN+rVV10, if one atom had filled and empty levels close together. A molecule with a small gap was tried at other total moments. Other methods began from r²SCAN+rVV10's moments, and on a slab kept an open shell's total. The lowest state is given, and that search can miss a lower one. The values in HSE06-D3(BJ), rev-vdW-DF2 and RPBE are such single points on r²SCAN+rVV10's structures, and not those methods' own minima or saddles. RPBE has no dispersion term, so can put a state that dispersion binds, as it does a large adsorbed molecule, far too high. The values on a finer k-mesh are single points on the same structures. Short launches in RPBE start each run, seed its spins, and print the charges of r²SCAN+rVV10's orbitals, which they then hold still. Their energies and forces, of which VASP can warn, aren't used.", "search": "Paths were searched with the potential PET-MAD (PET-MAD-S 1.6, learned from r²SCAN without spin), with D3(BJ) added. From 8 choices of reacting atoms it relaxed 224 poses with the bonds half made, tried to climb from 36 of them to saddles, and drove the bonds from 20 other starts, and found 48 paths, repeats included. The choices were of these sorts: at an OH bonded to one Zr, with that group's own hydrogen; at an OH bonded to one Zr, with the proton of a neighbour, an OH bonded to one Zr. A second learned potential made 192 further searches for saddles and relaxed 200 poses of the adsorbed gas. 10 of the lowest paths were then tried in DFT. The record gives one that runs downhill from the gas if there is one, and otherwise the lowest, preferring those without side reactions. Each saddle has a negative curvature in DFT, and was followed down on both sides. A lower path, or another reaction altogether, may exist. Any barrier between the gas and the path's start wasn't searched for in DFT.", "zero_point_terms": "They are harmonic, from the vibrations of 20 atoms at and around the reacting bonds, with all the others held. Each is for r²SCAN+rVV10's own states, and needn't suit a method whose value is between others. DFT's are from central differences of 0.03 Å, which soften the turning of an X–H, so that a free H₂'s or HF's reads up to about 200i cm⁻¹. "}, "known_errors": ["This sort of step missed our check against measurements. Against 4 measured apparent activation energies, of silanes with silica's OH and of water with Al–CH₃, with zero-point terms added, r²SCAN+rVV10 was off by 0.27 eV on average (31% of their mean size), and too low in 2. On the same structures the error was 0.26 eV (30%) in HSE06-D3(BJ), 0.28 eV (33%) in rev-vdW-DF2, 0.48 eV (56%) in RPBE. Of 5 differences over 0.3 eV between those cases, r²SCAN+rVV10 had the right sign in 3, and was off by 0.45 eV (55%) on average. One reference was measured in supercritical CO₂, and one is our slope through two measured rates. No barrier of a metal precursor, or on a nitride, was checked. As a rough test of energies, one molecule's ligand exchanges in r²SCAN+rVV10 released this share of a whole cycle's measured heat, which includes the film's condensation: 72% for Al₂O₃. These checks, and any counts of repeated searches, are from calculations in our DFT code, another code. On our DFT code's structures for 81 cases, VASP's barriers and energies differed from that code's by a mean 0.016 eV in r²SCAN+rVV10 (1.4% of their mean size), by 0.009 eV or less in HSE06-D3(BJ) and RPBE (under 1%), and by 0.031 eV in rev-vdW-DF2 (3%). In the 38 quickest of 64 cases that were repeated whole, r²SCAN+rVV10's values differed by a median 0.013 eV (1%). But three of those searches ended with another path or site, and had values up to fourfold, or 1.5 eV, apart.", "In 97 random steps of this kind, searched with one potential, a second search with twice the tries found a path more than 0.1 eV lower, or one with no barrier, in 16, where barriers averaged 0.9 eV. Three slower ones hadn't ended, and neither search can find a mechanism that wasn't among its routes.", "In our DFT code, a finer k-mesh moved barriers and reaction energies by under 0.01 eV on average (under 1%), and by 0.17 eV at most.", "Energies are electronic ones, extrapolated to no smearing, with no zero-point, thermal or entropy terms and no spin–orbit coupling. They hold for this slab and coverage, and the slab's size wasn't varied for this case."], "doubts": ["Some of these results are doubtful; see the notes after them."], "reacting_bonds": {"site_and_mechanism": "at an OH bonded to one Zr, with that group's own hydrogen", "bonds_to_form": ["H118–C121", "Zn119–O116"], "bonds_to_break": ["O116–H118", "Zn119–C121"]}, "outcome": "Two saddles were found on the path.", "values": [{"quantity": "barrier", "definition": "The energy of saddle 1 less that of the adsorbed complex. It's the path's largest rise from a minimum to a later saddle. The path itself starts 0.13 eV above the latter, and no barrier between those two was calculated.", "eV": {"r²SCAN+rVV10": 0.74, "HSE06-D3(BJ)": 0.8, "rev-vdW-DF2": 0.76, "RPBE": 0.84, "r²SCAN+rVV10 on a finer k-mesh": 0.74}, "agreement": "The slab's 3 methods with dispersion span 0.06 eV, or 8% of r²SCAN+rVV10's value.", "zero_point_term_to_add_eV": {"r²SCAN+rVV10": -0.14}}, {"quantity": "saddle's energy from the gas", "definition": "The energy of saddle 1 less that of the reactants apart. It's negative where the saddle lies below the gas's level.", "eV": {"r²SCAN+rVV10": -0.04, "HSE06-D3(BJ)": 0.02, "rev-vdW-DF2": 0.13, "RPBE": 1.22, "r²SCAN+rVV10 on a finer k-mesh": -0.03}, "agreement": "The slab's 3 methods with dispersion disagree on the sign, and span 0.17 eV. RPBE, without dispersion, has the opposite sign to r²SCAN+rVV10.", "zero_point_term_to_add_eV": {"r²SCAN+rVV10": -0.1}}, {"quantity": "reverse barrier", "definition": "The energy of saddle 1 less that of intermediate 1. It's the largest such rise on the way back from the path's end.", "eV": {"r²SCAN+rVV10": 1.72, "HSE06-D3(BJ)": 1.74, "rev-vdW-DF2": 1.71, "RPBE": 1.84, "r²SCAN+rVV10 on a finer k-mesh": 1.72}, "agreement": "The slab's 3 methods with dispersion span 0.03 eV, or 2% of r²SCAN+rVV10's value.", "zero_point_term_to_add_eV": {"r²SCAN+rVV10": -0.16}}, {"quantity": "largest rise", "definition": "Each method's own largest rise from one state to a later one, between the reactants and the products, among the states that it calculated. In r²SCAN+rVV10 it's from the adsorbed complex to saddle 1.", "eV": {"r²SCAN+rVV10": 0.74, "HSE06-D3(BJ)": 0.8, "rev-vdW-DF2": 0.76, "RPBE": 1.22, "r²SCAN+rVV10 on a finer k-mesh": 0.74}, "agreement": "The slab's 3 methods with dispersion span 0.06 eV, or 8% of r²SCAN+rVV10's value.", "zero_point_term_to_add_eV": {"r²SCAN+rVV10": -0.14}}, {"quantity": "adsorption energy", "definition": "The energy of the adsorbed complex less that of the reactants apart. It's negative where the gas binds, before it reacts. Only places near the reacting sites were searched.", "eV": {"r²SCAN+rVV10": -0.78, "HSE06-D3(BJ)": -0.78, "rev-vdW-DF2": -0.63, "RPBE": 0.39, "r²SCAN+rVV10 on a finer k-mesh": -0.77}, "agreement": "The slab's 3 methods with dispersion agree on the sign, and span 0.15 eV, or 19% of r²SCAN+rVV10's value. RPBE, without dispersion, has the opposite sign to r²SCAN+rVV10.", "zero_point_term_to_add_eV": {"r²SCAN+rVV10": 0.04}}, {"quantity": "reaction energy", "definition": "The energy of the products apart less that of the reactants apart. It's negative where the step releases energy. The surface after was relaxed from this path's end, and may not be in its lowest form.", "eV": {"r²SCAN+rVV10": -1.33, "HSE06-D3(BJ)": -1.27, "rev-vdW-DF2": -1.15, "RPBE": -0.81, "r²SCAN+rVV10 on a finer k-mesh": -1.33}, "agreement": "The slab's 3 methods with dispersion agree on the sign, and span 0.18 eV, or 14% of r²SCAN+rVV10's value. RPBE, without dispersion, has the same sign as r²SCAN+rVV10.", "zero_point_term_to_add_eV": {"r²SCAN+rVV10": 0.03}}, {"quantity": "reaction energy to the lowest product found", "definition": "The same equation's energy, to the lowest product of a separate search over sites and conformers, which a learned potential proposed and DFT relaxed. No path to that product was calculated. This case's series take this value. Its route or site, before it relaxed: at an OH on Zr, with the proton of a neighbour, an OH bonded to one Si and one Zr, with the protons on and beside the graft free to move. In it O104 is bonded to Si81, Zn119 and Zr111; O105 is bonded to H108 and Si82; H108 is bonded to O105; O112 is bonded to H113 and Zr111; H113 is bonded to O112; O114 is bonded to H115 and Zr111; H115 is bonded to O114; O116 is bonded to H118, Zn119 and Zr111; H118 is bonded to O116; Zn119 is bonded to C128, O116 and O104.", "eV": {"r²SCAN+rVV10": -2.02, "HSE06-D3(BJ)": -1.92, "rev-vdW-DF2": -1.75, "RPBE": -1.13, "r²SCAN+rVV10 on a finer k-mesh": -2.02}, "agreement": "The slab's 3 methods with dispersion agree on the sign, and span 0.27 eV, or 13% of r²SCAN+rVV10's value. RPBE, without dispersion, has the same sign as r²SCAN+rVV10."}, {"quantity": "reaction energy before anything leaves", "definition": "The energy of the path's end less that of the reactants apart.", "eV": {"r²SCAN+rVV10": -1.67, "HSE06-D3(BJ)": -1.59, "rev-vdW-DF2": -1.42, "RPBE": -0.49, "r²SCAN+rVV10 on a finer k-mesh": -1.67}, "agreement": "The slab's 3 methods with dispersion agree on the sign, and span 0.25 eV, or 15% of r²SCAN+rVV10's value. RPBE, without dispersion, has the same sign as r²SCAN+rVV10.", "zero_point_term_to_add_eV": {"r²SCAN+rVV10": 0.07}}, {"quantity": "desorption energy of what leaves", "definition": "The energy of the products apart less that of the path's end. It includes the surface's relaxation afterwards, and no barrier to it was searched for.", "eV": {"r²SCAN+rVV10": 0.34, "HSE06-D3(BJ)": 0.32, "rev-vdW-DF2": 0.27, "RPBE": -0.32, "r²SCAN+rVV10 on a finer k-mesh": 0.34}, "agreement": "The slab's 3 methods with dispersion agree on the sign, and span 0.07 eV, or 21% of r²SCAN+rVV10's value. RPBE, without dispersion, has the opposite sign to r²SCAN+rVV10.", "zero_point_term_to_add_eV": {"r²SCAN+rVV10": -0.04}}], "rate_constants": {"about": "log₁₀ of rates in s⁻¹ over one saddle at one site, by harmonic transition-state theory. Each takes its method's energies, and r²SCAN+rVV10's quantum vibrations of the atoms that the zero-point terms cover, with those under 50 cm⁻¹ raised to that. The spread is that of the methods with dispersion. It isn't the whole error, since tunnelling, other paths, anharmonic motion and the other atoms' entropy are left out. None is given where a barrier is too low for the theory, or from a molecule that the method binds by under 3kT. They haven't been checked against measurements, and aren't rates of growth or etching.", "tables": [{"of": "From the gas over saddle 1. It's for a free site and an ideal gas at 1 Torr, and holds while adsorbed molecules mostly desorb again. None is given where they would mostly fill the site.", "rates": [{"celsius": 100, "log10_per_second": {"r²SCAN+rVV10": 2.1, "HSE06-D3(BJ)": 1.3, "rev-vdW-DF2": -0.1, "RPBE": -14.9}, "spread_in_decades": 2.2}, {"celsius": 200, "log10_per_second": {"r²SCAN+rVV10": 1.9, "HSE06-D3(BJ)": 1.2, "rev-vdW-DF2": 0.1, "RPBE": -11.5}, "spread_in_decades": 1.8}, {"celsius": 300, "log10_per_second": {"r²SCAN+rVV10": 1.7, "HSE06-D3(BJ)": 1.2, "rev-vdW-DF2": 0.2, "RPBE": -9.4}, "spread_in_decades": 1.5}, {"celsius": 400, "log10_per_second": {"r²SCAN+rVV10": 1.6, "HSE06-D3(BJ)": 1.2, "rev-vdW-DF2": 0.4, "RPBE": -7.8}, "spread_in_decades": 1.2}]}, {"of": "From the adsorbed complex over saddle 1. The molecule can desorb instead, so this doesn't rank gases by how readily they react.", "rates": [{"celsius": 100, "log10_per_second": {"r²SCAN+rVV10": 4.9, "HSE06-D3(BJ)": 4.1, "rev-vdW-DF2": 4.7, "RPBE": null}, "spread_in_decades": 0.8}, {"celsius": 200, "log10_per_second": {"r²SCAN+rVV10": 6.7, "HSE06-D3(BJ)": 6.0, "rev-vdW-DF2": 6.5, "RPBE": null}, "spread_in_decades": 0.7}, {"celsius": 300, "log10_per_second": {"r²SCAN+rVV10": 7.8, "HSE06-D3(BJ)": 7.3, "rev-vdW-DF2": 7.6, "RPBE": null}, "spread_in_decades": 0.5}, {"celsius": 400, "log10_per_second": {"r²SCAN+rVV10": 8.6, "HSE06-D3(BJ)": 8.1, "rev-vdW-DF2": 8.5, "RPBE": null}, "spread_in_decades": 0.5}]}, {"of": "Backwards from intermediate 1 over saddle 1. The molecule can desorb instead, so this doesn't rank gases by how readily they react.", "rates": [{"celsius": 100, "log10_per_second": {"r²SCAN+rVV10": -9.5, "HSE06-D3(BJ)": -9.8, "rev-vdW-DF2": -9.4, "RPBE": null}, "spread_in_decades": 0.4}, {"celsius": 200, "log10_per_second": {"r²SCAN+rVV10": -5.1, "HSE06-D3(BJ)": -5.3, "rev-vdW-DF2": -5.0, "RPBE": null}, "spread_in_decades": 0.3}, {"celsius": 300, "log10_per_second": {"r²SCAN+rVV10": -2.2, "HSE06-D3(BJ)": -2.4, "rev-vdW-DF2": -2.1, "RPBE": null}, "spread_in_decades": 0.3}, {"celsius": 400, "log10_per_second": {"r²SCAN+rVV10": -0.2, "HSE06-D3(BJ)": -0.3, "rev-vdW-DF2": -0.1, "RPBE": null}, "spread_in_decades": 0.2}]}]}, "notes": ["In the search for the lowest product the protons around the graft could move. So its bridging O usually keeps an H, with a neighbouring group having lost one instead, and the graft can gain a further bond to the surface. The equation shows neither.", "HSE06-D3(BJ)'s exact exchange is on VASP's coarser grid (PRECFOCK = Fast). "], "states": {"about": "All of these are r²SCAN+rVV10's, unless a key names another method. An atom's number is its place in the cell, and a bonded neighbour is any atom within about 1.3 times the sum of the covalent radii, which at a saddle can be a mere contact. Energies count from the surface before the step, with any arriving gas far away. An imaginary wavenumber is from DFT's curvature along a direction that the optimiser's model gave, so its size is roughly a lower limit. Stiff vibrations are the harmonic ones above 1300 cm⁻¹, of the atoms around the reacting bonds alone. A slab's gap and edges are those of the whole thin slab at its k-points, surface states and underside included, so they aren't the material's own. Where a molecule has no bound empty level, its LUMO is a state of its box. The dipole is the whole cell's, and is positive where its positive end is on top. Bader's charges are from VASP's smooth valence density, in basins that critic2 found, and in tests lay up to 0.23 e from those of our DFT code (about 6% of Si's, and 10% of H's). ", "in_order": [{"state": "the surface before the step", "is": "a minimum", "lengths_Å": {"O116–H118": 0.96}, "stiff_vibrations_per_cm": [3355, 3800], "bonded_neighbours_Å": {"O116": "H118 0.96, Zr111 2.05", "H118": "O116 0.96"}, "bader_charges_e": {"O116": -1.33, "H118": 0.66}, "gap_eV": {"r²SCAN+rVV10": 6.42, "HSE06-D3(BJ)": 7.47}, "band_edges_from_the_vacuum_eV": {"r²SCAN+rVV10": {"highest_filled": -7.67, "lowest_empty": -1.26}, "HSE06-D3(BJ)": {"highest_filled": -8.6, "lowest_empty": -1.13}}, "dipole_e_Å": 0.38}, {"state": "the arriving gas", "is": "a molecule of ZnC₄H₁₀", "lengths_Å": {"Zn119–C121": 1.93}, "bonded_neighbours_Å": {"Zn119": "C121 1.93, C128 1.93", "C121": "H125 1.10, H126 1.10, C120 1.53, Zn119 1.93"}, "bader_charges_e": {"Zn119": 0.74, "C121": -0.27}, "homo_lumo_gap_eV": {"r²SCAN+rVV10": 5.14, "HSE06-D3(BJ)": 5.56}}, {"state": "the adsorbed complex", "is": "a minimum off the path, the lowest that was found with the gas whole, which may lie at another site", "energy_eV": -0.78, "lengths_Å": {"Zn119–C121": 1.94, "Zn119–O99": 2.48, "H133–H113": 1.83}, "bonded_neighbours_Å": {"O99": "H102 0.97, Si75 1.63", "H113": "O112 0.97", "Zn119": "C121 1.94, C128 1.94", "C121": "H126 1.10, H125 1.10, C120 1.53, Zn119 1.94", "H133": "C128 1.10"}, "bader_charges_e": {"O99": -1.5, "H113": 0.67, "Zn119": 0.81, "C121": -0.3, "H133": -0.11, "sum over the atoms from the gas": 0.03}, "gap_eV": {"r²SCAN+rVV10": 4.16, "HSE06-D3(BJ)": 4.86}, "dipole_e_Å": 0.29}, {"state": "the path's start", "is": "a minimum", "energy_eV": -0.65, "lengths_Å": {"H118–C121": 2.37, "Zn119–O116": 3.69, "O116–H118": 0.97, "Zn119–C121": 1.95}}, {"state": "saddle 1", "is": "a saddle", "energy_eV": -0.04, "lengths_Å": {"H118–C121": 1.52, "Zn119–O116": 2.88, "O116–H118": 1.15, "Zn119–C121": 2.09}, "angles_deg": {"O116–H118–C121": 167, "Zn119–C121–H118": 70, "H118–O116–Zn119": 40, "C121–Zn119–O116": 62}, "imaginary_wavenumber_per_cm": 762, "bonded_neighbours_Å": {"O116": "H101 1.05, H118 1.15, Zr111 2.07", "H118": "O116 1.15", "Zn119": "C128 1.95, C121 2.09, O97 2.04", "C121": "H126 1.10, H125 1.10, C120 1.53, Zn119 2.09"}, "bader_charges_e": {"O116": -1.33, "H118": 0.52, "Zn119": 0.92, "C121": -0.38}, "gap_eV": {"r²SCAN+rVV10": 3.93, "HSE06-D3(BJ)": 4.71}, "dipole_e_Å": 0.35, "other_bonds_since_the_reactants": "O97–Zn119 and H101–O116 formed, and O97–H101 parted"}, {"state": "intermediate 1", "is": "a minimum", "energy_eV": -1.76, "lengths_Å": {"H118–C121": 1.09, "Zn119–O116": 3.7, "O116–H118": 2.62, "Zn119–C121": 3.55}, "bonded_neighbours_Å": {"O116": "H101 0.97, Zr111 1.96", "H118": "C121 1.09", "Zn119": "O97 1.84, C128 1.92", "C121": "H126 1.09, H125 1.09, H118 1.09, C120 1.52"}, "bader_charges_e": {"O116": -1.3, "H118": 0.04, "Zn119": 0.98, "C121": 0.07}, "gap_eV": {"r²SCAN+rVV10": 5.23, "HSE06-D3(BJ)": 5.95}, "dipole_e_Å": 0.05, "other_bonds_since_the_reactants": "O97–Zn119 and H101–O116 formed, and O97–H101 parted"}, {"state": "saddle 2", "is": "a saddle", "energy_eV": -1.66, "lengths_Å": {"H118–C121": 1.09, "Zn119–O116": 2.5, "O116–H118": 2.53, "Zn119–C121": 3.32}, "angles_deg": {"O116–H118–C121": 166, "Zn119–C121–H118": 52, "H118–O116–Zn119": 67, "C121–Zn119–O116": 75}, "bonded_neighbours_Å": {"O116": "H101 0.98, Zr111 2.02", "H118": "C121 1.09", "Zn119": "O97 1.83, C128 1.91", "C121": "H126 1.09, H125 1.09, H118 1.09, C120 1.52"}, "bader_charges_e": {"O116": -1.33, "H118": 0.03, "Zn119": 0.99, "C121": -0.01}, "gap_eV": {"r²SCAN+rVV10": 5.09, "HSE06-D3(BJ)": 5.78}, "dipole_e_Å": 0.21, "other_bonds_since_the_reactants": "O97–Zn119 and H101–O116 formed, and O97–H101 parted"}, {"state": "the path's end", "is": "a minimum", "energy_eV": -1.67, "lengths_Å": {"H118–C121": 1.09, "Zn119–O116": 2.24, "O116–H118": 2.56, "Zn119–C121": 3.23}, "bonded_neighbours_Å": {"O116": "H101 0.98, Zr111 2.04, Zn119 2.24", "H118": "C121 1.09", "Zn119": "O97 1.85, O116 2.24, C128 1.92", "C121": "H126 1.09, H125 1.09, H118 1.09, C120 1.52"}, "bader_charges_e": {"O116": -1.32, "H118": -0.01, "Zn119": 1.01, "C121": 0.05}, "gap_eV": {"r²SCAN+rVV10": 4.83, "HSE06-D3(BJ)": 5.56}, "dipole_e_Å": 0.23, "other_bonds_since_the_reactants": "O97–Zn119 and H101–O116 formed, and O97–H101 parted"}, {"state": "the surface after the step", "is": "a minimum", "lengths_Å": {"Zn119–O116": 2.24}, "bonded_neighbours_Å": {"O116": "H101 0.98, Zr111 2.05, Zn119 2.24", "Zn119": "O97 1.84, O116 2.24, C128 1.92"}, "bader_charges_e": {"O116": -1.32, "Zn119": 1.0}, "gap_eV": {"r²SCAN+rVV10": 4.83, "HSE06-D3(BJ)": 5.56}, "band_edges_from_the_vacuum_eV": {"r²SCAN+rVV10": {"highest_filled": -6.36, "lowest_empty": -1.53}, "HSE06-D3(BJ)": {"highest_filled": -6.92, "lowest_empty": -1.36}}, "dipole_e_Å": 0.22, "other_bonds_since_the_reactants": "O97–Zn119 and H101–O116 formed, and O97–H101 parted"}, {"state": "the leaving gas", "is": "a molecule of C₂H₆", "lengths_Å": {"H118–C121": 1.09}, "bonded_neighbours_Å": {"H118": "C121 1.09", "C121": "H126 1.09, H125 1.09, H118 1.09, C120 1.52"}, "bader_charges_e": {"H118": 0.0, "C121": 0.1}, "homo_lumo_gap_eV": {"r²SCAN+rVV10": 8.33, "HSE06-D3(BJ)": 8.75}}]}, "structures": {"about": "Positions in Å of the reacting groups and the atoms that hold them, with the vacuum along +z. The slab is periodic in its plane, so two bonded atoms may be printed a cell apart. The minima and saddles are r²SCAN+rVV10's.", "the path's start": "O97 5.02 7.85 13.99; H101 4.60 8.64 14.39; Zr111 2.71 11.37 15.40; O116 4.03 9.81 15.55; H118 3.82 9.13 16.21; Zn119 4.73 6.23 16.13; C120 1.94 7.17 15.85; C121 3.08 6.98 16.86; H122 1.02 7.53 16.32; H123 2.20 7.89 15.07; H124 1.70 6.24 15.34; H125 2.77 6.25 17.62; H126 3.26 7.90 17.44; C127 6.30 3.74 15.86; C128 6.35 5.27 15.69; H129 5.50 3.32 15.24; H130 7.24 3.27 15.56; H131 6.09 3.45 16.90; H132 7.17 5.67 16.30; H133 6.60 5.51 14.66", "saddle 1": "O97 4.95 8.04 13.92; H101 4.23 9.11 14.59; Zr111 2.73 11.38 15.32; O116 3.79 9.60 15.39; H118 3.68 8.65 16.03; Zn119 5.02 7.02 15.69; C120 2.06 6.86 15.87; C121 3.23 7.37 16.72; H122 1.23 6.49 16.48; H123 1.67 7.65 15.23; H124 2.36 6.04 15.20; H125 3.58 6.59 17.41; H126 2.88 8.15 17.41; C127 6.15 4.35 16.15; C128 6.54 5.82 15.93; H129 5.55 3.96 15.32; H130 7.03 3.71 16.26; H131 5.54 4.22 17.06; H132 7.15 6.17 16.77; H133 7.18 5.87 15.04", "saddle 2": "O97 4.95 8.18 13.79; H101 3.79 9.21 14.69; Zr111 2.63 11.37 15.42; O116 3.71 9.67 15.55; H118 2.87 7.38 16.22; Zn119 5.50 7.93 15.51; C120 3.36 5.44 15.34; C121 2.76 6.31 16.43; H122 3.21 4.38 15.54; H123 2.92 5.66 14.36; H124 4.45 5.58 15.24; H125 3.21 6.11 17.40; H126 1.68 6.12 16.52; C127 6.74 6.02 17.30; C128 6.34 7.49 17.17; H129 7.43 5.71 16.50; H130 7.23 5.82 18.25; H131 5.87 5.35 17.24; H132 5.64 7.77 17.97; H133 7.21 8.13 17.27", "the path's end": "O97 4.96 8.16 13.81; H101 3.71 9.27 14.56; Zr111 2.63 11.41 15.39; O116 3.63 9.63 15.47; H118 2.46 7.39 15.85; Zn119 5.14 7.98 15.64; C120 3.16 5.40 15.26; C121 2.41 6.35 16.19; H122 3.06 4.37 15.58; H123 2.79 5.47 14.24; H124 4.24 5.62 15.22; H125 2.80 6.31 17.21; H126 1.35 6.09 16.23; C127 6.12 5.99 17.55; C128 5.84 7.49 17.36; H129 6.84 5.62 16.82; H130 6.53 5.79 18.54; H131 5.21 5.39 17.44; H132 5.12 7.84 18.11; H133 6.75 8.07 17.52"}, "notes_on_the_results": {"doubts": ["By intermediate 1, O97–H101 parted too. The equation doesn't show that, and the energies include it."]}, "run_times": ["search for the lowest product with the learned potential PET-MAD and D3(BJ), 5 runs (117 to 133 atoms): 436 to 877 s each on 16 vCPUs (AMD EPYC, Intel Xeon).", "first guesses at the step's saddles with the learned potential PET-MAD and D3(BJ), 5 runs (117 to 133 atoms): 393 to 630 s each on 16 vCPUs (AMD EPYC).", "relaxations with a learned potential, and not DFT, 6 runs (115 to 133 atoms): 37 to 80 s each on one shared H100.", "checks of the proposed structures with the learned potential PET-MAD and D3(BJ), 6 runs (117 to 133 atoms): 30 to 236 s each on 8 vCPUs (AMD EPYC, Intel Xeon).", "r²SCAN+rVV10 relaxation in VASP, with the learned potential PET-MAD choosing the steps, 32 runs (112 to 133 atoms): 310 to 5,092 s each on 32 vCPUs (AMD EPYC, Intel Xeon).", "r²SCAN+rVV10 single point in VASP, after a rough start in RPBE, 45 runs (112 to 133 atoms): 266 to 3,043 s each on 32 vCPUs (AMD EPYC, Intel Xeon).", "r²SCAN+rVV10 relaxation of a molecule in VASP, with the learned potential PET-MAD choosing the steps, 7 runs (3 to 15 atoms): 92 to 7,446 s each on 8 vCPUs (AMD EPYC, Intel Xeon).", "r²SCAN+rVV10 single point of a molecule in VASP, after a rough start in RPBE, 7 runs (3 to 15 atoms): 39 to 295 s each on 8 vCPUs (AMD EPYC, Intel Xeon).", "search for the step's paths with the learned potential PET-MAD and D3(BJ) (133 atoms): 6,173 s on 16 vCPUs (AMD EPYC).", "searches for saddles and their ends with a learned potential, and not DFT, 3 runs (133 atoms): 23 to 254 s each on one shared H100.", "turning groups about their bonds, with no energies: 2 s on 4 vCPUs (Intel Xeon).", "r²SCAN+rVV10 search for saddles and their ends in VASP, with the learned potential PET-MAD choosing the steps (133 atoms): 34,476 s on 32 vCPUs (AMD EPYC).", "relaxations with the learned potential PET-MAD and D3(BJ), 2 runs (125 atoms): 89 to 137 s each on 16 vCPUs (Intel Xeon).", "rev-vdW-DF2 single point in VASP, after a rough start in RPBE, 8 runs (118 to 133 atoms): 718 to 1,074 s each on 16 vCPUs (AMD EPYC, Intel Xeon).", "RPBE single point in VASP, after a rough start in RPBE, 8 runs (118 to 133 atoms): 545 to 745 s each on 16 vCPUs (AMD EPYC, Intel Xeon).", "HSE06-D3(BJ) single point in VASP, after a rough start in RPBE, 8 runs (118 to 133 atoms): 457 to 2,306 s each on 32 vCPUs (AMD EPYC, Intel Xeon).", "rev-vdW-DF2 single point of a molecule in VASP, after a rough start in RPBE, 2 runs (8 to 15 atoms): 30 to 184 s each on 8 vCPUs (AMD EPYC, Intel Xeon).", "RPBE single point of a molecule in VASP, after a rough start in RPBE, 2 runs (8 to 15 atoms): 14 to 129 s each on 8 vCPUs (AMD EPYC, Intel Xeon).", "HSE06-D3(BJ) single point of a molecule in VASP, after a rough start in RPBE, 2 runs (8 to 15 atoms): 28 to 168 s each on 8 vCPUs (AMD EPYC, Intel Xeon).", "r²SCAN+rVV10 force constants by finite differences in VASP, 7 runs (118 to 133 atoms): 5,605 to 24,135 s each on 32 vCPUs (AMD EPYC, Intel Xeon).", "r²SCAN+rVV10 force constants by finite differences in VASP, 2 runs (8 to 15 atoms): 900 to 8,311 s each on 8 vCPUs (AMD EPYC, Intel Xeon)."]}